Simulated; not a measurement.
{"formula": "YSc2Ni", "space_group": "Immm", "property": "orbital make-up of the electronic states", "method": {"name": "r²SCAN, with Löwdin's projections of the states", "program": "our DFT code", "known_error": "In our tests on 61 crystals, our DFT code and VASP agreed within 0.05 eV on a centre and 1 point on a share nine times in ten, but another choice of orbitals often changes a share by 10 to 60% of itself, and typically moves a centre by 0.1 eV, or by 0.3 for an early metal's d and 0.7 for a metal's p."}, "notes": ["Our DFT code projects the states on free atoms' orbitals, made orthogonal by Löwdin's method, and our own script averages over energy, so counts and shares are approximate.", "A shell's centre is the mean energy of the middle 80% of its filled states, over all its element's atoms, and its marks are the means around their 10% and 90% points. Its count includes its share of the bonds, so a formally empty shell has one too.", "Energies are from the Fermi level, and states are counted down to −12 eV, or −17 for Y 4d and Sc 3d. A shell may have gaps between its marks, so its centre is a mean and needn't be a level. Weight in a distant band can pull a mark far out, and the centre too.", "Densities of states are of both spins, and are converged to about 5%, except beside narrow peaks and in dips. Those at the Fermi level are averaged over about 0.1 eV, so beside a steep edge they take in its tail.", "The rest of the states lies in shells that aren't named, such as most elements' outer s, or in no orbital, as between the atoms. Most metals' empty p shells aren't projected on, so their neighbours' counts and shares take in part of that weight.", "The d shells of Y and Sc are wide enough to take in part of the neighbours' states, so their weight in the filled states and at the Fermi level can be too high."], "values": {"filled_shells": {"Y 4d": {"electrons_per_atom": 2.2, "centre_eV": -1.56, "lower_mark_eV": -3.2, "upper_mark_eV": -0.3}, "Sc 3d": {"electrons_per_atom": 1.9, "centre_eV": -1.19, "lower_mark_eV": -2.7, "upper_mark_eV": -0.1}, "Ni 3d": {"electrons_per_atom": 8.9, "centre_eV": -2.11, "lower_mark_eV": -2.6, "upper_mark_eV": -1.4}}, "states_at_the_fermi_level_per_eV_per_atom": 1.12, "mean_states_per_eV_per_atom_in_ranges_from_the_fermi_level": {"−1.5 to 0 eV": 0.88, "−0.3 to 0 eV": 1.17, "0 to 0.3 eV": 0.96, "0 to 1.5 eV": 1.18}, "shares_at_the_fermi_level_percent": {"Sc 3d": 51, "Y 4d": 20, "Ni 3d": 9, "the rest": 20}, "states_at_the_fermi_level_per_eV_per_atom_of_its_element": {"Y 4d": 0.91, "Sc 3d": 1.14, "Ni 3d": 0.41}}, "structure": {"cell": {"a": 3.361, "b": 5.045, "c": 10.445}, "sites": [["Y", "2a", 0, 0, 0], ["Sc", "4j", 0.5, 0, 0.3042], ["Ni", "2c", 0.5, 0.5, 0]], "relaxed_in": "r²SCAN", "starting_structure": "a calculated one from the Alexandria database"}, "ground_state": {"method": "r²SCAN", "program": "our DFT code", "energy_above_hull_meV_per_atom": 82, "magnetic_order": "none"}, "notes_on_the_results": {"notes": ["Within 1.5 eV of the Fermi level the density of states, per eV and atom and averaged over about 0.1 eV, is highest (1.74) at +0.60 eV. It stays above half of that from −0.53 to +0.83 eV. Within 1.5 eV of the Fermi level it is lowest (0.68) at −1.35 eV.", "The remaining notes are on the crystal's structure and ground state.", "Another structure of this formula, one from Alexandria in space group Pnma, lies 59 meV per atom below the crystal."]}, "run_times": {"this_property": ["Our DFT code, r²SCAN single point with density of states (4 atoms, 11×11×11 k-mesh, 21×21×21 k-mesh for the density of states): 36 s on 16 vCPUs (Intel Xeon)."]}}